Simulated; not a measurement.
{"formula": "BaAuGa2Sn", "space_group": "I4mm", "property": "optical response and colour of a metal", "method": {"name": "r²SCAN", "program": "dft", "known_error": "In our tests on 21 metals, its reflectance near 633 nm missed the measured one by 4 percentage points in the median, but by 19 to 28 in copper, TiN and AuAl₂, and in an earlier test by 38 in VN."}, "notes": ["The spectrum is that of independent particles, without local fields or spin–orbit coupling. The free electrons' damping isn't calculated, but taken as 0.1 eV. The transitions between bands are smeared by 0.1 eV, and their lifetimes, which would smooth peaks and dips, are left out.", "A reflectance is a flat surface's at normal incidence, and the colour is that of its mirror reflection in daylight. They and ε are means over polarisations. The film is free-standing and has that mean ε, and the sunlight is AM1.5G. The sphere is far smaller than the wavelength, and a value for a range is a mean over photon energy.", "r²SCAN puts the filled d bands of Au too high, so any transitions from them begin too low, in a true metal by some tenths of an eV.", "The lowest plasmon is taken as the first energy at which ε₁ rises through zero with an ε₂ under 2, or under 5 if that zero is sharp. The strongest peak of energy loss can lie far higher. Over 8 eV ε₁ often grazes zero, so the plasmon can be many eV wide, and another zero could have counted. Its energy hasn't been tested against measurement."], "values": {"unscreened_plasma_energy_of_free_electrons_eV": 4.8, "least_unscreened_plasma_energy_over_polarisations_eV": 3.53, "polarisation_of_plasmon_and_onset": "across c", "lowest_plasmon_eV": 11.57, "interband_onset_eV": null, "reflectance_percent": {"450 nm": 56, "550 nm": 55, "633 nm": 56, "650 nm": 56}, "permittivity_at_633_nm": {"ε1": -0.19, "ε2": 20}, "interband_ε2": {"0.5 eV": 46, "0.75 eV": 34, "1 eV": 29, "1.25 eV": 17, "1.5 eV": 18, "2 eV": 20, "3 eV": 15, "5 eV": 5.8}, "plasmonic_quality_−ε1/ε2_at_633_nm": 0.01, "colour_CIELAB": {"L*": 79, "a*": 1, "b*": -1, "C*": 1}, "sunlight_absorbed_by_an_opaque_piece_percent": 40, "daylight_through_a_10_nm_film_percent": 23, "width_of_hyperbolic_range_eV": 0.0, "absorption_of_a_small_sphere_in_water_um2_per_um3": {"400 to 700 nm": 15, "700 to 1350 nm": 5.8}, "mean_interband_ε2_from_800_to_2500_nm": 27}, "structure": {"cell": {"a": 4.725, "c": 11.073}, "sites": [["Ba", "2a", 0, 0, 0], ["Au", "2a", 0, 0, 0.3634], ["Ga", "4b", 0, 0.5, 0.2599], ["Sn", "2a", 0, 0, 0.616]], "relaxed_in": "r²SCAN", "starting_structure": "a guess, made by putting other elements into another crystal's structure, and relaxing or resizing it with learned potentials"}, "ground_state": {"method": "r²SCAN", "program": "dft", "energy_above_hull_meV_per_atom": 0, "magnetic_order": "none"}, "notes_on_the_results": {"notes": ["The free electrons' plasma energy is 4.80 eV (5.3 across c and 3.5 along c). The plasmon is given for light polarised across c, where the crystal conducts best. With the transitions between bands, the lowest plasmon lies at 11.57 eV, where that polarisation's ε₁ rises through zero and ε₂, with the free electrons' part, is 0.68.", "For light polarised across c, the ε₂ of the transitions between bands is already over 1 at 0.3 eV, the lowest energy that is looked at, so no onset is given. A clear window, in which it stays under 1 just above the plasmon, is looked for only where the plasmon lies under 5 eV.", "At 633 nm, by axis, ε is −4.4 + 18i across c and 8.2 + 25i along c. Depending on the polarisation, it reflects 57% across c and 53% along c, a contrast of 4 points.", "The absorption of a small sphere of it in water has no strong, clear peak between 0.5 and 5 eV, but rises to 94 μm² per μm³ by 5 eV. The sphere's plasmon needs ε₁ near −3.5 and a small ε₂.", "From 1.00 eV to 2.69 eV, ε₁ is negative for one polarisation and positive for another. But to count as hyperbolic it has to be larger in size than ε₂ in both, and no such range is 0.05 eV wide. Within that stretch it comes nearest at 1.40 eV, where ε is −8.3 + 18i across c and 7.5 + 16i along c."]}, "run_times": {"this_property": ["r²SCAN single point with independent-particle optics (5 atoms, 512 k-points, 40 empty bands, k·p interpolation between the k-points): 13 min on 4 vCPUs (AMD EPYC)."]}}